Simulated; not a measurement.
{"material": "amorphous Sc₀.₇Hf₀.₃O₁N₀.₄₃ on 4H-SiC", "family": "amorphous insulators on GaN and silicon carbide", "design": {"channel": "4H-SiC", "host": "Sc", "guest": "Hf", "share": 0.3, "nitrogen": 0.3}, "what": "one cell of amorphous Sc₀.₇Hf₀.₃O₁N₀.₄₃", "formula": "Hf13Sc31N19O44", "method": "Quenched from the melt with the learned potential PET-MAD, which also gave the vibrations, and relaxed with its cell in r²SCAN (our DFT code). The gap with vibrations is from one snapshot, so its difference from the gap at rest is noisy. A gap is at Γ. It passes over one filled level for every 20 anions, and up to as many empty ones that are spread over fewer than ten atoms. Our DFT code is version 0.2.0, and VASP is version 6.6.1, in our patched build r10. PET-MAD gives forces in two ways, as the gradient of its energy and by a quicker direct prediction, which needn't agree with it. This cell was quenched with the gradient, and the glasses in the method's own check against measurements with the direct forces. The optical permittivity is from r²SCAN in VASP.", "check_against_measurements": {"summary": "Barriers for holes were compared with 18 photoemission values from three groups, mostly of simple oxides on GaN. A change of insulator within one group's values was 0.63 eV off, against 1.03 eV for predicting no change, but among the metal oxides alone it was hardly better than predicting no change. Barriers for electrons failed the same check (1.6 eV off, no better than no change), and oxynitrides, the interface's own dipole and the other properties are unchecked.", "properties": {"barrier for holes": {"bar": "missed, with an error in a change of 0.63 eV, where 0.5 was allowed and predicting no change gives 1.03", "least_change_taken_as_resolved": "0.65 eV"}}, "failed": {"barrier for electrons": "an error in a change of 1.63 eV, against a bar of 0.50 and 1.60 for predicting no change"}}, "known_limit": "Against 12 measured cases on GaN and SiC, ten of this method's conduction edges were within about 0.8 eV, as often high as low. MgO's was about 3 eV too low, and that of an oxide of Al and Ti 1.5 eV too high. So a change in the barrier for electrons between insulators was no better than predicting none.", "caveats": ["By our own rule, a cell is partly crystallised if its cations' strongest Bragg peak is over half a perfect crystal's. Glassy ones have 0.15 to 0.4 of it, and some lie between.", "The hybrid's gaps of these glasses can miss those of real films by about 2 eV either way. Silica's is 9.9 eV against a measured 8.9 (Afanas'ev and Stesmans, 2000), and MgO's barriers on GaN are 2.3 eV for holes and 0.1 for electrons, against a measured 1.2 and 2.8 (Supardan and colleagues, 2019)."], "quench_ps": 13.8, "partly_crystallised": false, "density_g_cm3": 5.672, "optical_permittivity_zz": 5.022, "gap_ev": {"r2scan": 3.108, "hse06": 4.005, "dielectric_dependent_pbe0": 4.333, "dielectric_dependent_pbe0_with_vibrations": 4.255}, "cations": {"Hf": {"anions_around": 6.0, "median_bond_angstrom": 2.144}, "Sc": {"anions_around": 5.871, "median_bond_angstrom": 2.142}}, "largest_force_left_ev_angstrom": 0.029, "structure_from_learned_potential": {"lattice_angstrom": [[11.113, 0.0, 0.0], [0.0, 11.113, 0.0], [0.0, 0.0, 11.113]], "sites_fractional": [["Sc", 0.7147, 0.8326, 0.1472], ["Sc", 0.9793, 0.1602, 0.5353], ["Hf", 0.4387, 0.6591, 0.307], ["Sc", 0.3063, 0.2756, 0.9678], ["N", 0.6662, 0.9631, 0.2648], ["Sc", 0.5924, 0.858, 0.4028], ["Sc", 0.489, 0.3523, 0.1891], ["Sc", 0.7097, 0.3542, 0.4447], ["N", 0.2948, 0.8295, 0.6599], ["O", 0.3738, 0.0611, 0.5914], ["O", 0.2354, 0.6013, 0.7471], ["Sc", 0.3206, 0.7635, 0.8489], ["O", 0.1564, 0.8219, 0.4242], ["Sc", 0.4737, 0.929, 0.6698], ["N", 0.8451, 0.5402, 0.5988], ["O", 0.9477, 0.0117, 0.3942], ["O", 0.4906, 0.1647, 0.2949], ["O", 0.4615, 0.4918, 0.6687], ["O", 0.7046, 0.4468, 0.812], ["Sc", 0.874, 0.0787, 0.9893], ["Sc", 0.9871, 0.793, 0.0499], ["Hf", 0.6086, 0.815, 0.8809], ["N", 0.5855, 0.2721, 0.567], ["N", 0.7136, 0.1729, 0.0441], ["O", 0.8484, 0.9097, 0.0402], ["Sc", 0.48, 0.5606, 0.9641], ["Sc", 0.6444, 0.5717, 0.6964], ["Sc", 0.8688, 0.3789, 0.7169], ["O", 0.0375, 0.2829, 0.68], ["Hf", 0.056, 0.0729, 0.2641], ["Hf", 0.2499, 0.5307, 0.1442], ["N", 0.6291, 0.6911, 0.2956], ["N", 0.0944, 0.9167, 0.1578], ["N", 0.9529, 0.8146, 0.647], ["N", 0.7723, 0.8232, 0.4676], ["O", 0.8071, 0.4801, 0.324], ["Hf", 0.7676, 0.6404, 0.4334], ["O", 0.0783, 0.6294, 0.0832], ["O", 0.1717, 0.411, 0.0138], ["Sc", 0.9579, 0.5654, 0.2124], ["Hf", 0.3217, 0.1461, 0.2151], ["O", 0.5609, 0.4071, 0.3381], ["N", 0.0638, 0.2479, 0.3543], ["O", 0.4483, 0.8885, 0.8459], ["Hf", 0.6478, 0.2977, 0.9196], ["Hf", 0.4743, 0.1598, 0.4755], ["O", 0.6509, 0.4049, 0.0886], ["Sc", 0.6816, 0.1416, 0.6837], ["O", 0.5923, 0.0177, 0.5133], ["N", 0.3008, 0.3441, 0.2229], ["Hf", 0.1821, 0.0106, 0.0027], ["O", 0.8397, 0.6847, 0.1392], ["O", 0.3504, 0.3014, 0.5092], ["O", 0.4981, 0.6671, 0.8142], ["O", 0.1309, 0.4771, 0.5201], ["Sc", 0.2107, 0.3552, 0.3945], ["Sc", 0.5793, 0.0669, 0.1265], ["O", 0.2641, 0.3169, 0.7752], ["O", 0.9983, 0.7278, 0.8782], ["O", 0.94, 0.1645, 0.1445], ["N", 0.3557, 0.588, 0.4563], ["Sc", 0.0684, 0.8915, 0.769], ["Sc", 0.1382, 0.1565, 0.7668], ["Sc", 0.9582, 0.4597, 0.4624], ["O", 0.7886, 0.2293, 0.8049], ["Sc", 0.7619, 0.0454, 0.3981], ["Hf", 0.0795, 0.3201, 0.1655], ["N", 0.9637, 0.6507, 0.3932], ["O", 0.4636, 0.3864, 0.9122], ["O", 0.9235, 0.4048, 0.1229], ["O", 0.8639, 0.3104, 0.5371], ["O", 0.6514, 0.9574, 0.7537], ["Sc", 0.1615, 0.6318, 0.3957], ["O", 0.4472, 0.2034, 0.0733], ["Hf", 0.2324, 0.9573, 0.5331], ["Hf", 0.2541, 0.8736, 0.2538], ["O", 0.419, 0.8367, 0.3482], ["Sc", 0.153, 0.4369, 0.6946], ["N", 0.1724, 0.1674, 0.1077], ["Sc", 0.4399, 0.3195, 0.7261], ["O", 0.0074, 0.4953, 0.7934], ["N", 0.0333, 0.0417, 0.8857], ["N", 0.1164, 0.4823, 0.2762], ["O", 0.5253, 0.771, 0.5868], ["Sc", 0.6854, 0.5731, 0.1608], ["O", 0.6072, 0.9178, 0.0281], ["O", 0.1858, 0.8468, 0.9173], ["Sc", 0.119, 0.5851, 0.9128], ["O", 0.4483, 0.5379, 0.1547], ["O", 0.2744, 0.1171, 0.8865], ["O", 0.549, 0.1983, 0.8036], ["N", 0.2368, 0.0435, 0.3509], ["Sc", 0.7801, 0.883, 0.6415], ["O", 0.3412, 0.9789, 0.1284], ["N", 0.1046, 0.039, 0.6272], ["Hf", 0.3793, 0.6628, 0.6222], ["O", 0.306, 0.6177, 0.9769], ["O", 0.6208, 0.6776, 0.0209], ["Sc", 0.9685, 0.827, 0.4616], ["O", 0.6313, 0.5396, 0.5151], ["O", 0.8214, 0.065, 0.5877], ["N", 0.2671, 0.687, 0.241], ["Sc", 0.4736, 0.4413, 0.4915], ["O", 0.7492, 0.2156, 0.3338], ["Sc", 0.9087, 0.6591, 0.7336], ["Sc", 0.7935, 0.2827, 0.1715], ["O", 0.7357, 0.7271, 0.7633]]}, "structure_after_r2scan": {"lattice_angstrom": [[11.185, 0.066, 0.25], [0.066, 11.116, 0.219], [0.25, 0.219, 11.041]], "sites_fractional": [["Sc", 0.7237, 0.8332, 0.1445], ["Sc", 0.9739, 0.1595, 0.534], ["Hf", 0.4403, 0.6584, 0.3025], ["Sc", 0.3042, 0.2769, 0.9678], ["N", 0.67, 0.9636, 0.2618], ["Sc", 0.5878, 0.8556, 0.4016], ["Sc", 0.4888, 0.3506, 0.1927], ["Sc", 0.7096, 0.3551, 0.447], ["N", 0.2901, 0.8315, 0.6671], ["O", 0.3667, 0.062, 0.5891], ["O", 0.231, 0.5984, 0.7483], ["Sc", 0.3148, 0.7634, 0.8539], ["O", 0.1575, 0.8175, 0.4286], ["Sc", 0.467, 0.9291, 0.67], ["N", 0.8427, 0.5445, 0.6053], ["O", 0.9449, 0.0098, 0.3933], ["O", 0.4886, 0.1671, 0.2931], ["O", 0.4624, 0.4942, 0.6702], ["O", 0.6986, 0.4429, 0.8139], ["Sc", 0.882, 0.0839, 0.9878], ["Sc", 0.0036, 0.7984, 0.0451], ["Hf", 0.602, 0.8146, 0.8816], ["N", 0.5778, 0.2708, 0.5736], ["N", 0.7197, 0.1719, 0.0493], ["O", 0.8619, 0.9146, 0.043], ["Sc", 0.4828, 0.5584, 0.9624], ["Sc", 0.6476, 0.5714, 0.6944], ["Sc", 0.8686, 0.379, 0.7223], ["O", 0.0403, 0.284, 0.6766], ["Hf", 0.0561, 0.0726, 0.2617], ["Hf", 0.2511, 0.532, 0.1443], ["N", 0.6319, 0.6907, 0.2941], ["N", 0.0983, 0.9185, 0.1616], ["N", 0.9507, 0.8192, 0.6472], ["N", 0.7701, 0.8239, 0.4672], ["O", 0.8126, 0.4802, 0.3311], ["Hf", 0.7689, 0.6425, 0.4319], ["O", 0.0835, 0.6324, 0.0831], ["O", 0.1711, 0.4146, 0.0145], ["Sc", 0.9591, 0.5676, 0.2127], ["Hf", 0.3258, 0.142, 0.2111], ["O", 0.5624, 0.4087, 0.3375], ["N", 0.059, 0.244, 0.3589], ["O", 0.4402, 0.8863, 0.8536], ["Hf", 0.6423, 0.2929, 0.9267], ["Hf", 0.4744, 0.1631, 0.4761], ["O", 0.6516, 0.4036, 0.0883], ["Sc", 0.6803, 0.1429, 0.6907], ["O", 0.5867, 0.0159, 0.5072], ["N", 0.2994, 0.3419, 0.2189], ["Hf", 0.1902, 0.0136, 0.9997], ["O", 0.8396, 0.6812, 0.1331], ["O", 0.3493, 0.3042, 0.5004], ["O", 0.4956, 0.6679, 0.811], ["O", 0.1288, 0.4758, 0.5177], ["Sc", 0.2064, 0.3483, 0.3926], ["Sc", 0.5838, 0.0636, 0.1246], ["O", 0.2652, 0.3211, 0.7739], ["O", 0.0007, 0.7264, 0.8749], ["O", 0.9449, 0.1686, 0.1428], ["N", 0.358, 0.5919, 0.4601], ["Sc", 0.0681, 0.8921, 0.7672], ["Sc", 0.1478, 0.1575, 0.7572], ["Sc", 0.9571, 0.4595, 0.4637], ["O", 0.7875, 0.2243, 0.8092], ["Sc", 0.7589, 0.0409, 0.3973], ["Hf", 0.0785, 0.3223, 0.1649], ["N", 0.9627, 0.6529, 0.3907], ["O", 0.4601, 0.388, 0.9135], ["O", 0.9237, 0.4085, 0.1258], ["O", 0.8579, 0.3132, 0.546], ["O", 0.6415, 0.9572, 0.75], ["Sc", 0.1606, 0.629, 0.3972], ["O", 0.4571, 0.2057, 0.0694], ["Hf", 0.2307, 0.9575, 0.5302], ["Hf", 0.2531, 0.8698, 0.2541], ["O", 0.4207, 0.8346, 0.3384], ["Sc", 0.151, 0.4366, 0.6932], ["N", 0.1781, 0.1699, 0.1046], ["Sc", 0.4452, 0.3214, 0.7326], ["O", 0.0048, 0.4925, 0.797], ["N", 0.044, 0.048, 0.8831], ["N", 0.1129, 0.4802, 0.2778], ["O", 0.5201, 0.7745, 0.5837], ["Sc", 0.6883, 0.5721, 0.1574], ["O", 0.6165, 0.9166, 0.0244], ["O", 0.1764, 0.8455, 0.9268], ["Sc", 0.1155, 0.5783, 0.9115], ["O", 0.4476, 0.537, 0.1546], ["O", 0.2831, 0.1207, 0.8815], ["O", 0.5492, 0.1965, 0.8137], ["N", 0.2352, 0.0415, 0.3474], ["Sc", 0.7751, 0.8822, 0.6401], ["O", 0.3439, 0.9794, 0.124], ["N", 0.1025, 0.0393, 0.6236], ["Hf", 0.378, 0.6625, 0.6262], ["O", 0.3082, 0.6154, 0.9758], ["O", 0.6186, 0.6737, 0.0176], ["Sc", 0.9681, 0.8275, 0.4597], ["O", 0.6353, 0.5333, 0.5148], ["O", 0.8147, 0.0646, 0.586], ["N", 0.2682, 0.6847, 0.2416], ["Sc", 0.4725, 0.4428, 0.4928], ["O", 0.7483, 0.2162, 0.3394], ["Sc", 0.906, 0.661, 0.7377], ["Sc", 0.7944, 0.282, 0.1716], ["O", 0.7325, 0.7279, 0.7645]]}, "run_times": ["r²SCAN and HSE06 on the channel's crystal in our DFT code (8 atoms): 8 s on 16 vCPUs (Intel Xeon).", "melt and quench of the insulator on the channel with PET-MAD, 10 runs (276 atoms): 766 to 2,178 s each on 16 vCPUs (AMD EPYC, Intel Xeon).", "r²SCAN relaxation of the stack in our DFT code, 10 runs (372 atoms): 337 to 952 s each on 16 vCPUs (Intel Xeon).", "melt, quench and vibrations of the glass with PET-MAD, on its energy's gradient, 6 runs (107 atoms): 3,711 to 3,853 s each on 4 vCPUs (AMD EPYC).", "r²SCAN relaxation of the glass in our DFT code, 6 runs (107 atoms): 120 to 428 s each on 16 vCPUs (AMD EPYC, Intel Xeon).", "levels of the glass in our DFT code, once with HSE06 and twice with dielectric-dependent PBE0, 6 runs (107 atoms): 414 to 882 s each on 16 vCPUs (AMD EPYC, Intel Xeon)."]}